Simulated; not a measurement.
{"material": "amorphous SiO₂/largely crystalline HfO₂ with an oxide layer of 50% La and 50% Lu", "family": "dipole layers between amorphous silica and largely crystalline hafnia", "design": {"dopant": "La", "codopant": "Lu", "share": 50}, "added_cations_1e14_per_cm2": {"La": 3.63, "Lu": 3.63}, "method": "Learned potentials made this structure. NEP89 quenched the two films, and PET-MAD relaxed them, and then, with every mass set to 25 u, melted the middle of the stack at 5000 K, held it at 3200 K for 4.5 ps, cooled it to 1400 K in 9 ps and then to 100 K, and relaxed it. r²SCAN at 500 eV (PAW, Γ point, dipole correction) then relaxed it for up to 12 steps, towards 0.12 eV/Å. Atoms tagged 0 stayed where the potentials put them, and those tagged 2 moved as one body. The undoped stacks' and crystalline oxides' values were calculated beforehand in the DFT code, with the same PAW files. A threshold shift is the vacuum step of a blank, which is the same stack with a layer of HfO₂, less this stack's.", "check_against_measurements": "This method missed its check: for six elements, differences between mean shifts were 0.32 V off, where 0.25 was allowed and predicting no change gives 0.44. That supports a large change's direction, and not its size. The other quantities are unchecked. No measured shift was compared for Lu.", "limits": "There is no silicon channel, gate metal or fixed charge, and the layer was put at the interface by hand. The potentials have no explicit long-range electrostatics. PET-MAD's energies favour large dipoles more than r²SCAN's do, so it probably exaggerates differences between layers. The slab's free faces can set its gap. The melt's height is fixed by an assumed volume for each oxide, which the added thickness mostly repeats.", "note": "This is one small glass. Its step scatters from glass to glass by 0.6 to 1.2 V, depending on the layer, so only the mean of many is a prediction. A state's shares are as the DFT code divides it among the atoms, and another division would give other shares.", "zero_of_the_shifts": "The blank only adds HfO₂ to HfO₂, which should shift nothing, yet its vacuum step lies 0.26 ± 0.05 V from that of the stack with no layer, for an unknown cause. So the zero of these shifts is unsure by about that much, and those from the blank were mostly more negative than the measured ones.", "threshold_shift_of_all_cells_V": {"mean": -0.413, "standard_error": 0.068, "cells": 128, "mean_from_the_stack_with_no_layer": -0.148}, "r2SCAN": {"vacuum_step_hafnia_less_silica_eV": -1.652, "slab_gap_eV": 4.26, "highest_filled_state_shares": {"O": 0.93, "Si": 0.01, "Hf": 0.02, "Lu": 0.02, "La": 0.02}, "lowest_empty_state_shares": {"O": 0.39, "Si": 0.0, "Hf": 0.61, "Lu": 0.0, "La": 0.0}, "threshold_shift_V": -0.276, "largest_force_left_eV_per_angstrom": 0.084, "dopants": {"La": {"effective_coordination_number": 6.23, "oxygen_bond_angstrom": 2.468, "share_of_its_oxygens_on_Si": 0.56, "share_of_its_oxygens_on_Hf": 0.72}, "Lu": {"effective_coordination_number": 5.51, "oxygen_bond_angstrom": 2.221, "share_of_its_oxygens_on_Si": 0.55, "share_of_its_oxygens_on_Hf": 0.55}}, "Si_O_Si_bridges": 38, "oxygens_on_one_Si": 20, "O_O_bonds": 0}, "structure_from_the_learned_potentials": {"cell_angstrom": [10.5, 10.5, 29.0], "elements": "O O O O Si O O Si Si Si O O Si O O O O Si Si O O O O O Si Si O Si O O O O O Si Si Si O Si Si Si Si O O O O O O Si O O O O O O O O O O Si Si Si O O Si O O Si O O O Si O O O O O Hf O O Hf O O O O Hf O O O O O O O Hf O Hf O Hf O O Hf O O Hf Hf Hf Hf O Hf Hf O O Hf O O Hf O O O O O O Hf Hf O Hf O O O O O Hf Hf Hf O O Hf O Hf O O Hf O O O O Lu O La O La Lu O O O Lu O La O La O O O O Lu", "tags": "10110100000110001001000101100101011111111000110110010101111011101001000121111222212212211111221112221112111221121212212121112112121222221221122211111111111111111111", "positions_angstrom": [[3.626, 5.972, 12.347], [8.428, 9.501, 7.244], [1.357, 2.643, 9.296], [9.69, 4.555, 16.07], [6.46, 1.243, 5.768], [0.669, 4.999, 10.338], [7.334, 5.438, 5.485], [0.918, 10.482, 6.282], [5.293, 10.36, 8.013], [8.407, 6.592, 5.943], [3.147, 2.494, 5.851], [5.085, 5.648, 14.591], [6.596, 8.166, 10.996], [2.041, 4.934, 5.821], [6.105, 4.55, 7.735], [6.341, 0.931, 7.36], [5.327, 0.122, 9.597], [0.314, 2.493, 8.095], [7.405, 8.448, 7.94], [1.752, 10.09, 10.167], [0.814, 1.424, 7.005], [8.409, 8.034, 5.113], [5.873, 8.886, 7.551], [4.733, 5.088, 10.057], [0.693, 5.272, 6.689], [6.612, 10.462, 15.492], [5.504, 1.512, 11.781], [3.574, 0.929, 5.896], [9.287, 2.164, 8.488], [5.372, 2.724, 9.434], [3.861, 0.274, 7.372], [5.403, 10.402, 16.562], [2.281, 0.068, 5.384], [0.646, 9.44, 9.201], [10.219, 4.783, 14.492], [5.293, 0.093, 12.569], [7.672, 6.504, 14.772], [1.162, 6.409, 9.521], [9.154, 1.372, 9.891], [5.249, 4.392, 15.609], [0.446, 0.494, 14.681], [7.872, 6.982, 7.436], [10.147, 10.115, 5.334], [5.003, 0.852, 5.098], [6.315, 9.508, 11.911], [2.674, 6.728, 9.997], [0.218, 3.897, 7.354], [5.989, 1.481, 10.229], [2.342, 7.465, 15.487], [9.927, 5.966, 5.918], [1.153, 6.205, 7.917], [5.141, 7.492, 10.754], [7.592, 0.254, 5.108], [1.904, 1.129, 14.298], [3.555, 4.084, 7.862], [7.594, 1.334, 10.271], [7.439, 9.117, 15.167], [6.5, 3.527, 14.956], [0.839, 3.346, 10.687], [6.264, 4.364, 6.103], [3.99, 6.332, 10.836], [9.803, 10.386, 9.642], [0.351, 7.851, 9.68], [4.898, 4.13, 8.775], [9.955, 2.374, 10.95], [6.743, 2.852, 5.653], [3.355, 4.049, 6.236], [1.835, 2.83, 11.814], [0.94, 9.397, 7.486], [4.732, 4.597, 5.548], [8.635, 9.6, 5.635], [7.372, 8.458, 9.584], [4.567, 9.522, 22.086], [6.131, 4.405, 19.901], [10.14, 1.704, 15.449], [0.92, 6.281, 18.115], [4.523, 7.899, 18.489], [7.336, 0.775, 23.846], [2.038, 9.52, 21.88], [0.796, 2.522, 23.469], [7.336, 7.778, 23.858], [10.313, 6.185, 13.709], [7.335, 4.27, 23.852], [4.892, 4.276, 23.895], [8.348, 2.957, 15.68], [4.892, 7.77, 23.897], [4.571, 2.524, 22.081], [0.011, 10.301, 13.278], [5.681, 2.177, 18.695], [8.618, 4.292, 20.181], [3.275, 4.242, 20.28], [5.627, 7.634, 16.922], [6.041, 2.522, 23.475], [9.814, 9.521, 22.089], [2.098, 5.891, 19.747], [3.07, 0.933, 16.58], [4.622, 4.117, 18.656], [4.894, 0.774, 23.897], [7.287, 6.03, 21.897], [6.039, 9.522, 23.478], [5.376, 9.788, 19.171], [8.011, 9.173, 17.924], [7.379, 2.676, 19.649], [0.79, 6.022, 23.471], [1.731, 2.553, 19.657], [7.232, 9.317, 19.735], [0.461, 9.027, 18.513], [3.453, 7.772, 22.366], [6.035, 6.023, 23.478], [0.648, 0.821, 19.759], [0.648, 2.695, 17.859], [8.7, 7.774, 22.38], [5.994, 7.455, 19.774], [7.285, 9.524, 21.893], [7.423, 6.053, 19.824], [4.57, 6.024, 22.078], [10.148, 4.276, 23.9], [3.686, 5.98, 18.443], [2.089, 7.775, 23.844], [3.074, 9.306, 18.029], [9.816, 6.026, 22.085], [0.867, 7.905, 16.846], [4.306, 0.76, 18.164], [3.207, 0.783, 20.045], [3.456, 4.273, 22.363], [7.662, 1.095, 15.896], [8.126, 0.754, 20.0], [2.042, 2.525, 21.88], [8.2, 6.1, 17.994], [2.089, 4.269, 23.837], [1.885, 9.671, 19.749], [3.458, 0.772, 22.364], [8.704, 4.274, 22.378], [10.149, 0.774, 23.898], [9.818, 2.526, 22.086], [0.794, 9.52, 23.47], [8.375, 2.871, 17.835], [8.706, 0.773, 22.375], [2.089, 0.77, 23.834], [8.499, 7.758, 20.322], [7.613, 7.495, 16.574], [2.04, 6.029, 21.884], [10.147, 7.77, 23.902], [7.291, 2.528, 21.891], [2.916, 7.81, 20.199], [2.9, 5.688, 14.297], [5.733, 0.295, 14.126], [9.719, 0.495, 17.828], [3.201, 2.735, 18.215], [9.143, 8.135, 13.651], [9.907, 4.567, 18.234], [5.734, 4.66, 17.105], [3.716, 10.242, 12.676], [9.655, 7.69, 16.035], [1.845, 0.688, 11.987], [0.721, 9.888, 15.872], [6.921, 5.28, 13.171], [3.712, 3.858, 15.576], [3.403, 9.769, 15.19], [0.791, 4.335, 19.901], [1.263, 4.26, 14.613], [7.543, 7.248, 11.95], [8.982, 3.859, 13.861], [1.972, 2.677, 16.077]]}, "structure_after_r2SCAN": {"cell_angstrom": [10.5, 10.5, 29.0], "elements": "O O O O Si O O Si Si Si O O Si O O O O Si Si O O O O O Si Si O Si O O O O O Si Si Si O Si Si Si Si O O O O O O Si O O O O O O O O O O Si Si Si O O Si O O Si O O O Si O O O O O Hf O O Hf O O O O Hf O O O O O O O Hf O Hf O Hf O O Hf O O Hf Hf Hf Hf O Hf Hf O O Hf O O Hf O O O O O O Hf Hf O Hf O O O O O Hf Hf Hf O O Hf O Hf O O Hf O O O O Lu O La O La Lu O O O Lu O La O La O O O O Lu", "tags": "10110100000110001001000101100101011111111000110110010101111011101001000121111222212212211111221112221112111221121212212121112112121222221221122211111111111111111111", "positions_angstrom": [[3.585, 6.13, 12.242], [8.428, 9.501, 7.244], [1.364, 2.635, 9.288], [9.959, 4.495, 15.903], [6.46, 1.243, 5.768], [0.746, 5.026, 10.338], [7.334, 5.438, 5.485], [0.918, 10.482, 6.282], [5.293, 10.36, 8.013], [8.407, 6.592, 5.943], [3.147, 2.494, 5.851], [5.403, 5.455, 14.245], [6.707, 8.131, 10.95], [2.041, 4.934, 5.821], [6.105, 4.55, 7.735], [6.341, 0.931, 7.36], [5.349, 0.123, 9.591], [0.314, 2.493, 8.095], [7.405, 8.448, 7.94], [1.851, 10.081, 10.093], [0.814, 1.424, 7.005], [8.409, 8.034, 5.113], [5.873, 8.886, 7.551], [4.756, 5.102, 10.044], [0.693, 5.272, 6.689], [6.894, 10.364, 15.337], [5.524, 1.471, 11.757], [3.574, 0.929, 5.896], [9.287, 2.164, 8.488], [5.385, 2.734, 9.447], [3.861, 0.274, 7.372], [5.726, 10.271, 16.444], [2.281, 0.068, 5.384], [0.69, 9.448, 9.193], [10.523, 4.713, 14.35], [5.448, 0.022, 12.508], [7.991, 6.401, 14.602], [1.22, 6.431, 9.507], [9.189, 1.399, 9.906], [5.582, 4.251, 15.326], [0.736, 0.402, 14.539], [7.872, 6.982, 7.436], [10.147, 10.115, 5.334], [5.003, 0.852, 5.098], [6.501, 9.482, 11.849], [2.758, 6.786, 9.858], [0.218, 3.897, 7.354], [6.017, 1.48, 10.21], [2.659, 7.393, 15.38], [9.927, 5.966, 5.918], [1.153, 6.205, 7.917], [5.234, 7.52, 10.673], [7.592, 0.254, 5.108], [2.178, 1.066, 14.157], [3.555, 4.084, 7.862], [7.624, 1.36, 10.288], [7.709, 9.024, 14.958], [6.833, 3.369, 14.712], [0.878, 3.366, 10.676], [6.264, 4.364, 6.103], [4.047, 6.402, 10.751], [9.871, 10.418, 9.688], [0.396, 7.865, 9.702], [4.898, 4.13, 8.775], [9.944, 2.48, 10.928], [6.743, 2.852, 5.653], [3.355, 4.049, 6.236], [1.895, 2.822, 11.766], [0.94, 9.397, 7.486], [4.732, 4.597, 5.548], [8.635, 9.6, 5.635], [7.46, 8.49, 9.555], [4.923, 9.43, 21.881], [6.488, 4.329, 19.652], [10.413, 1.595, 15.304], [1.249, 6.186, 17.934], [4.874, 7.809, 18.282], [7.692, 0.683, 23.641], [2.394, 9.428, 21.675], [1.152, 2.43, 23.263], [7.691, 7.686, 23.653], [10.589, 6.104, 13.545], [7.691, 4.178, 23.647], [5.248, 4.184, 23.69], [8.667, 2.845, 15.501], [5.248, 7.678, 23.692], [4.927, 2.432, 21.876], [0.275, 10.226, 13.138], [6.031, 2.09, 18.496], [8.973, 4.207, 19.984], [3.654, 4.153, 20.071], [5.936, 7.528, 16.703], [6.397, 2.43, 23.27], [10.17, 9.429, 21.884], [2.464, 5.797, 19.541], [3.367, 0.818, 16.451], [4.986, 4.035, 18.405], [5.25, 0.682, 23.692], [7.643, 5.938, 21.692], [6.395, 9.43, 23.273], [5.697, 9.687, 19.015], [8.325, 9.093, 17.725], [7.72, 2.591, 19.444], [1.146, 5.93, 23.266], [2.098, 2.471, 19.457], [7.564, 9.223, 19.531], [0.787, 8.928, 18.352], [3.809, 7.68, 22.161], [6.391, 5.931, 23.273], [1.02, 0.737, 19.558], [0.996, 2.625, 17.681], [9.056, 7.682, 22.174], [6.348, 7.358, 19.562], [7.641, 9.432, 21.688], [7.78, 5.973, 19.619], [4.926, 5.932, 21.873], [10.504, 4.184, 23.694], [4.041, 5.89, 18.235], [2.445, 7.683, 23.639], [3.405, 9.194, 17.835], [10.172, 5.934, 21.88], [1.146, 7.813, 16.689], [4.658, 0.672, 17.99], [3.561, 0.693, 19.858], [3.812, 4.181, 22.158], [7.947, 0.998, 15.726], [8.476, 0.664, 19.796], [2.398, 2.433, 21.675], [8.536, 6.009, 17.792], [2.445, 4.177, 23.632], [2.237, 9.573, 19.549], [3.814, 0.68, 22.158], [9.06, 4.182, 22.173], [10.505, 0.682, 23.692], [10.174, 2.434, 21.88], [1.15, 9.428, 23.265], [8.715, 2.771, 17.656], [9.062, 0.681, 22.17], [2.445, 0.678, 23.629], [8.854, 7.669, 20.121], [7.927, 7.386, 16.372], [2.396, 5.937, 21.679], [10.503, 7.678, 23.697], [7.647, 2.436, 21.686], [3.269, 7.712, 20.006], [3.182, 5.623, 14.189], [5.933, 0.234, 14.041], [10.038, 0.412, 17.667], [3.555, 2.666, 18.008], [9.408, 8.061, 13.448], [10.254, 4.466, 18.061], [6.065, 4.57, 16.822], [3.902, 10.074, 12.6], [9.955, 7.637, 15.834], [2.083, 0.672, 11.895], [1.033, 9.794, 15.712], [7.361, 5.116, 12.953], [4.045, 3.731, 15.374], [3.686, 9.628, 15.084], [1.158, 4.246, 19.73], [1.561, 4.199, 14.51], [7.689, 7.176, 11.818], [9.332, 3.748, 13.693], [2.314, 2.572, 15.903]]}, "run_times": ["melt and quench of 2 cells with the learned potential PET-MAD, 64 runs (164 atoms): 2,017 to 5,329 s each on 4 vCPUs (AMD EPYC, Intel Xeon).", "r²SCAN relaxation, 128 runs (164 atoms): 129 to 757 s each on 16 vCPUs (AMD EPYC, Intel Xeon).", "HSE06 single point, 4 runs (164 atoms): 446 to 732 s each on 16 vCPUs (AMD EPYC, Intel Xeon)."]}